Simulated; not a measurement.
{"formula": "Ca2Sn3", "space_group": "Cmce", "property": "plasma frequency and Fermi velocity", "method": {"name": "r²SCAN", "program": "The DFT code and BoltzTraP2 26.3.1", "known_error": "In our tests on 28 metals, its plasma frequencies missed the measured ones by 13% in the median and were mostly too high, most of all in the magnets Fe and FeSn, at 1.7 and 2.6 times the measured."}, "notes": ["BoltzTraP2 interpolated the bands from 2193 irreducible k-points. The sums over the Fermi surface are at 300 K, without spin–orbit coupling. The plasma frequency is Drude's, unscreened. All electrons are taken to have one mean free path λ, which isn't calculated. Correlations that make electrons heavier are left out."], "structure": {"cell": {"a": 6.63, "b": 10.609, "c": 8.406}, "sites": [["Ca", "8f", 0, 0.1503, 0.3958], ["Sn", "4a", 0, 0, 0], ["Sn", "8e", 0.25, 0.3868, 0.25]], "relaxed_in": "r²SCAN", "starting_structure": "a calculated one from the Alexandria database"}, "values": {"plasma_frequency_eV": 4.13, "rms_fermi_velocity_1e5_m_per_s": 6.67, "resistivity_times_mean_free_path_1e-16_ohm_m2": 21.0, "lowest_plasma_frequency_eV": 2.27, "highest_plasma_frequency_eV": 5.77, "resistivity_times_mean_free_path_along_best_axis_1e-16_ohm_m2": 12.1, "resistivity_times_mean_free_path_along_worst_axis_1e-16_ohm_m2": 50.8}, "ground_state": {"method": "r²SCAN", "program": "dft", "energy_above_hull_meV_per_atom": 137, "magnetic_order": "none"}, "notes_on_the_results": {"notes": ["The plasma frequency is 5.77 eV along a, 3.56 along c and 2.27 along b, with a root mean square of 4.13. On their own k-mesh, these sums have 0.43 states per eV and atom at the Fermi level.", "The resistivity times λ is 12.1 × 10⁻¹⁶ Ω m² along a, 24.6 along c and 50.8 along b, with a harmonic mean of 21.0.", "The remaining notes are on the crystal's structure and ground state.", "Another structure of this formula, one from Alexandria in space group P4/mbm, lies 84 meV per atom below the crystal."]}, "run_times": {"this_property": ["r²SCAN single point with band energies, 9 runs (10 atoms, 144 k-points): from 13 s (bands at 52 k-points) to 1.7 min (bands at 2,193 k-points) on 16 vCPUs, summing to 5.0 min.", "BoltzTraP2, band interpolation and Boltzmann transport, 5 runs (10 atoms, 5 bands): from 6 s (52 irreducible k-points) to 28 s (2,193 irreducible k-points) on 4 vCPUs (AMD EPYC), summing to 56 s.", "Together these used 83 vCPU-minutes."]}}